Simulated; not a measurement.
{"series": "The ions of WO(OMe)ₙ, in the gas", "what_changes": "the number of OMe ligands, n", "about": "These values are gathered from the members' own records, and the series may have further members that aren't given here. A pair of members is compared in the methods that have both. The methods disagree on it if two put it in opposite orders, each by more than any stated margin, and it's otherwise too close to tell if one is within that margin. Signs are counted likewise. A percentage is null where the mean size is within the margin. Agreement between methods doesn't show that they're right.", "quantities": [{"quantity": "the vertical ionisation energy, in eV", "methods_and_checks": ["Single points in PySCF, in a triple-zeta basis with diffuse functions (quadruple zeta for CCSD(T)), on ωB97X-D3(BJ) structures, with a shared spin–orbit shift and, unless the value is vertical, zero-point energy. A member may never have been made. The check that follows covers only the members that are marked as within it. On 24 measured vertical ionisation energies of transition metals' compounds (d⁰ and d¹⁰ halides and oxides, metallocenes and two carbonyls), ωB97M-V is off by a mean of 0.22 eV (2.3%), which passes the limit of 5% that was set beforehand, as do its trends."], "members": [{"member": "WO", "note": "The methods disagree on the spin of WO: the singlet is lower in r²SCAN-D4, by up to 0.03 eV. The relaxed WO is taken as the triplet in every method.", "ωB97M-V": 8.09, "PBE0-D3(BJ)": 7.76, "r²SCAN-D4": 7.59, "B2GP-PLYP-D3(BJ)": 7.89, "CCSD(T)": 7.95}, {"member": "WO(OMe)", "ωB97M-V": 8.52, "PBE0-D3(BJ)": 8.54, "r²SCAN-D4": 8.43, "B2GP-PLYP-D3(BJ)": 8.37, "CCSD(T)": 8.46}, {"member": "WO(OMe)2", "ωB97M-V": 7.52, "PBE0-D3(BJ)": 7.28, "r²SCAN-D4": 7.13, "B2GP-PLYP-D3(BJ)": 7.29, "CCSD(T)": 7.4}], "agreement": {"margin": 0.05, "all methods": {"on_each_member's_sign": {"agree": 3, "disagree": 0}, "on_each_pair's_order": {"agree": 3, "disagree": 0}}, "PBE0-D3(BJ) against ωB97M-V": {"on_each_member's_sign": {"agree": 3, "disagree": 0}, "on_each_pair's_order": {"agree": 3, "disagree": 0}, "mean_difference": -0.183, "mean_absolute_difference_as_percent_of_the_mean_size": 2.4, "mean_absolute_difference_in_changes_between_members_as_percent_of_their_mean_size": 35.0}, "r²SCAN-D4 against ωB97M-V": {"on_each_member's_sign": {"agree": 3, "disagree": 0}, "on_each_pair's_order": {"agree": 3, "disagree": 0}, "mean_difference": -0.327, "mean_absolute_difference_as_percent_of_the_mean_size": 4.1, "mean_absolute_difference_in_changes_between_members_as_percent_of_their_mean_size": 41.0}, "B2GP-PLYP-D3(BJ) against ωB97M-V": {"on_each_member's_sign": {"agree": 3, "disagree": 0}, "on_each_pair's_order": {"agree": 3, "disagree": 0}, "mean_difference": -0.193, "mean_absolute_difference_as_percent_of_the_mean_size": 2.4, "mean_absolute_difference_in_changes_between_members_as_percent_of_their_mean_size": 8.0}, "CCSD(T) against ωB97M-V": {"on_each_member's_sign": {"agree": 3, "disagree": 0}, "on_each_pair's_order": {"agree": 3, "disagree": 0}, "mean_difference": -0.107, "mean_absolute_difference_as_percent_of_the_mean_size": 1.3, "mean_absolute_difference_in_changes_between_members_as_percent_of_their_mean_size": 8.0}}}, {"quantity": "the adiabatic ionisation energy, in eV", "methods_and_checks": ["Single points in PySCF, in a triple-zeta basis with diffuse functions (quadruple zeta for CCSD(T)), on ωB97X-D3(BJ) structures, with a shared spin–orbit shift and, unless the value is vertical, zero-point energy. A member may never have been made. Each ion has the lowest form that any start reached. Other isomers weren't searched for, and may lie lower. The check that follows covers only the members that are marked as within it. On 23 measured adiabatic ionisation energies of transition metals' compounds (small oxides, carbonyls, Cp compounds and three monofluorides), ωB97M-V is off by a mean of 0.22 eV (2.9%), which passes the limit of 5% that was set beforehand, as do its trends."], "members": [{"member": "WO", "note": "The methods disagree on the spin of WO: the singlet is lower in r²SCAN-D4, by up to 0.03 eV. The relaxed WO is taken as the triplet in every method.", "ωB97M-V": 8.07, "PBE0-D3(BJ)": 7.74, "r²SCAN-D4": 7.58, "B2GP-PLYP-D3(BJ)": 7.88, "CCSD(T)": 7.96}, {"member": "WO(OMe)", "note": "The singlet of WO(OMe)⁺ lies too close to its triplet to be sure of its spin.", "ωB97M-V": 7.74, "PBE0-D3(BJ)": 7.74, "r²SCAN-D4": 7.62, "B2GP-PLYP-D3(BJ)": 7.56, "CCSD(T)": 7.73}, {"member": "WO(OMe)2", "ωB97M-V": 7.33, "PBE0-D3(BJ)": 7.12, "r²SCAN-D4": 6.99, "B2GP-PLYP-D3(BJ)": 7.14, "CCSD(T)": 7.27}], "agreement": {"margin": 0.05, "all methods": {"on_each_member's_sign": {"agree": 3, "disagree": 0}, "on_each_pair's_order": {"agree": 2, "disagree": 0, "too_close_to_tell": 1}}, "PBE0-D3(BJ) against ωB97M-V": {"on_each_member's_sign": {"agree": 3, "disagree": 0}, "on_each_pair's_order": {"agree": 2, "disagree": 0, "too_close_to_tell": 1}, "mean_difference": -0.18, "mean_absolute_difference_as_percent_of_the_mean_size": 2.3, "mean_absolute_difference_in_changes_between_members_as_percent_of_their_mean_size": 44.6}, "r²SCAN-D4 against ωB97M-V": {"on_each_member's_sign": {"agree": 3, "disagree": 0}, "on_each_pair's_order": {"agree": 2, "disagree": 0, "too_close_to_tell": 1}, "mean_difference": -0.317, "mean_absolute_difference_as_percent_of_the_mean_size": 4.1, "mean_absolute_difference_in_changes_between_members_as_percent_of_their_mean_size": 50.0}, "B2GP-PLYP-D3(BJ) against ωB97M-V": {"on_each_member's_sign": {"agree": 3, "disagree": 0}, "on_each_pair's_order": {"agree": 3, "disagree": 0}, "mean_difference": -0.187, "mean_absolute_difference_as_percent_of_the_mean_size": 2.4, "mean_absolute_difference_in_changes_between_members_as_percent_of_their_mean_size": 1.4}, "CCSD(T) against ωB97M-V": {"on_each_member's_sign": {"agree": 3, "disagree": 0}, "on_each_pair's_order": {"agree": 3, "disagree": 0}, "mean_difference": -0.06, "mean_absolute_difference_as_percent_of_the_mean_size": 0.8, "mean_absolute_difference_in_changes_between_members_as_percent_of_their_mean_size": 13.5}}}, {"quantity": "the adiabatic electron affinity, in eV", "methods_and_checks": ["Single points in PySCF, in a triple-zeta basis with diffuse functions (quadruple zeta for CCSD(T)), on ωB97X-D3(BJ) structures, with a shared spin–orbit shift and, unless the value is vertical, zero-point energy. A member may never have been made. Each ion has the lowest form that any start reached. Other isomers weren't searched for, and may lie lower. The check that follows covers only the members that are marked as within it. On 36 measured adiabatic electron affinities of transition metals' compounds (mostly oxides and carbonyls, with only two halides), ωB97M-V is off by a mean of 0.20 eV (9.8%), which passes the limit of 12% that was set beforehand, as do its trends."], "members": [{"member": "WO", "note": "It's within the check. The methods disagree on the spin of WO: the singlet is lower in r²SCAN-D4, by up to 0.03 eV. The relaxed WO is taken as the triplet in every method. The spin–orbit shift, which is only rough for a transition metal's ions, is 0.10 eV for this value.", "ωB97M-V": 0.99, "PBE0-D3(BJ)": 1.05, "r²SCAN-D4": 1.16, "B2GP-PLYP-D3(BJ)": 0.84, "CCSD(T)": 0.93}, {"member": "WO(OMe)", "note": "The methods disagree on the spin of WO(OMe)⁻: the singlet is lower in r²SCAN-D4, by up to 0.06 eV. The relaxed WO(OMe)⁻ is taken as the triplet in every method.", "ωB97M-V": 1.51, "PBE0-D3(BJ)": 1.21, "r²SCAN-D4": 1.07, "B2GP-PLYP-D3(BJ)": 1.39, "CCSD(T)": 1.44}, {"member": "WO(OMe)2", "ωB97M-V": 0.49, "PBE0-D3(BJ)": 0.51, "r²SCAN-D4": 0.49, "B2GP-PLYP-D3(BJ)": 0.39, "CCSD(T)": 0.5}], "agreement": {"margin": 0.05, "all methods": {"on_each_member's_sign": {"agree": 3, "disagree": 0}, "on_each_pair's_order": {"agree": 2, "disagree": 1}}, "PBE0-D3(BJ) against ωB97M-V": {"on_each_member's_sign": {"agree": 3, "disagree": 0}, "on_each_pair's_order": {"agree": 3, "disagree": 0}, "mean_difference": -0.0733, "mean_absolute_difference_as_percent_of_the_mean_size": 12.7, "mean_absolute_difference_in_changes_between_members_as_percent_of_their_mean_size": 35.3}, "r²SCAN-D4 against ωB97M-V": {"on_each_member's_sign": {"agree": 3, "disagree": 0}, "on_each_pair's_order": {"agree": 2, "disagree": 1}, "mean_difference": -0.09, "mean_absolute_difference_as_percent_of_the_mean_size": 20.4, "mean_absolute_difference_in_changes_between_members_as_percent_of_their_mean_size": 59.8}, "B2GP-PLYP-D3(BJ) against ωB97M-V": {"on_each_member's_sign": {"agree": 3, "disagree": 0}, "on_each_pair's_order": {"agree": 3, "disagree": 0}, "mean_difference": -0.123, "mean_absolute_difference_as_percent_of_the_mean_size": 12.4, "mean_absolute_difference_in_changes_between_members_as_percent_of_their_mean_size": 4.9}, "CCSD(T) against ωB97M-V": {"on_each_member's_sign": {"agree": 3, "disagree": 0}, "on_each_pair's_order": {"agree": 3, "disagree": 0}, "mean_difference": -0.04, "mean_absolute_difference_as_percent_of_the_mean_size": 4.7, "mean_absolute_difference_in_changes_between_members_as_percent_of_their_mean_size": 7.8}}}, {"quantity": "the peak of the total cross section for ionisation by electrons, in Å²", "methods_and_checks": ["The binary-encounter-Bethe (BEB) model, on PySCF's Hartree–Fock orbitals with its threshold moved to DFT's ionisation energy, or on G₀W₀'s levels from ωB97X-D3(BJ). Both have core potentials beyond Ne. On 1 measured peak cross section of a transition metal's compound, BEB on Hartree–Fock's levels is off by 0.30 Å² (2.0%), but that is too few to judge."], "members": [{"member": "WO", "note": "The methods disagree on the spin of WO: the singlet is lower in r²SCAN-D4, by up to 0.03 eV. The relaxed WO is taken as the triplet in every method.", "BEB on Hartree–Fock's levels": 6.37, "BEB on G₀W₀'s levels": 7.66}, {"member": "WO(OMe)", "BEB on Hartree–Fock's levels": 10.1, "BEB on G₀W₀'s levels": 12.0}, {"member": "WO(OMe)2", "BEB on Hartree–Fock's levels": 14.3, "BEB on G₀W₀'s levels": 16.6}], "agreement": {"BEB on G₀W₀'s levels against BEB on Hartree–Fock's levels": {"on_each_member's_sign": {"agree": 3, "disagree": 0}, "on_each_pair's_order": {"agree": 3, "disagree": 0}, "mean_difference": 1.83, "mean_absolute_difference_as_percent_of_the_mean_size": 17.8, "mean_absolute_difference_in_changes_between_members_as_percent_of_their_mean_size": 12.7}}}, {"quantity": "the mean static electronic polarisability, in Å³", "methods_and_checks": ["ωB97M-V without its VV10 term, in PySCF, with all electrons in x2c-TZVPPall and diffuse functions. The polarisability is the electronic part alone, from the dipole in small static fields. The check that follows covers only the members that are marked as within it. On 16 measured polarisabilities (of hydrides, halides, three metallocenes and OsO4), ωB97M-V is off by a mean of 0.31 Å³ (3.6%), which passes the limit of 6% that was set beforehand, as do its trends."], "members": [{"member": "WO", "note": "The methods disagree on the spin of WO: the singlet is lower in r²SCAN-D4, by up to 0.03 eV. The relaxed WO is taken as the triplet in every method.", "ωB97M-V": 9.79}, {"member": "WO(OMe)", "ωB97M-V": 9.82}, {"member": "WO(OMe)2", "ωB97M-V": 12.5}]}]}